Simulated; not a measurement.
{"formula": "BeSiAsP", "space_group": "Cc", "property": "second-order optical susceptibility", "method": {"name": "r²SCAN perturbation theory to third order, for the electrons at low frequency with the ions held", "program": "The DFT code, with our own scripts for the figures over directions", "known_error": "In our tests on CdTe, ZnGeP₂, GaAs and ZnO, whose gaps in r²SCAN are under 1.5 eV, the largest entries were 1.2, 1.2, 1.35 and 3.2 times those measured with infrared light (ZnO's by Zu et al., arXiv:2304.14532), and a smaller entry was far rougher."}, "notes": ["The response has local fields but no excitons, and keeps r²SCAN's own gap, which is about 1.3 eV on its k-mesh, though a mesh can miss the band edges.", "d is half of χ⁽²⁾, in Voigt's notation with x along a, y along b and z normal to both. Symmetry, and Kleinman's at low frequency, gives the entries that aren't listed, and all change sign in the inverted crystal.", "A powder's d is Kurtz and Perry's root mean square over orientations, which ignores phase matching. The largest d is a size, without its sign.", "The remaining notes are on the crystal's structure and ground state.", "The gap in r²SCAN is typically 20 to 30% too narrow, by our tests."], "values": {"powder_d_pm_per_V": 19.7, "largest_d_with_pump_and_harmonic_polarised_alike_pm_per_V": 31.0, "light_polarised_for_that_d": "at θ = 59° from z and φ = 180° from x", "d_pm_per_V": {"d32": 22.8, "d31": -22.8, "d11": 9.39, "d12": -1.64, "d13": -1.14, "d33": 0.3}, "refractive_indices_for_light_polarised": {"at θ = 56° from z and φ = 0° from x": 3.011, "along b": 3.028, "along c": 3.058}, "miller_ratio_pm_per_V": 0.036}, "structure": {"cell": {"a": 7.39, "b": 7.39, "c": 6.372, "beta": 125.22}, "sites": [["Be", "4a", 0, 0.133, 0], ["Si", "4a", 0.0134, 0.3807, 0.4999], ["As", "4a", 0.1241, 0.1164, 0.7501], ["P", "4a", 0.1392, 0.3685, 0.2499]], "relaxed_in": "r²SCAN", "starting_structure": "a calculated one from the Open Quantum Materials Database"}, "ground_state": {"method": "r²SCAN", "program": "dft", "energy_above_hull_meV_per_atom": 4, "magnetic_order": "none"}, "notes_on_the_results": {"notes": ["Miller's ratio is the powder's d over the cube of the mean linear susceptibility. The run bounds its own numerical error at 0.02 pm/V in an entry of d."]}, "run_times": {"this_property": ["r²SCAN DFPT Raman tensors and χ⁽²⁾ with their ground state (8 atoms, 100 k-points, 900-point k-mesh for the density and further k-points of its own for the field's response): 6.0 min on 16 vCPUs (AMD EPYC)."]}}